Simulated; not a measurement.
{"formula": "K3SbSe3", "space_group": "P2_13", "property": "lattice thermal conductivity", "of": {"temperature_K": 300}, "method": {"name": "the phonons' Boltzmann equation with three-phonon, four-phonon and isotope scattering, and wave-like tunnelling between branches, on forces from r²SCAN+rVV10", "program": "The DFT code, phono3py 4.13 and FourPhonon 1.3, with our own scripts for the force constants", "known_error": "In our test of r²SCAN near 300 K on 7 crystals with such strongly damped phonons, it was typically a factor of 1.4 from the measured value, and mostly too low."}, "notes": ["The conductivity is a mean over directions, for the perfect lattice as it is at 0 K, whether or not that survives to this temperature.", "The force constants were fitted to the forces in 50 randomly displaced supercells, with Born charges found by perturbation theory with r²SCAN.", "The strongest bonds set the cubic forces' share, which says little of a loosely held atom.", "The carriers' medians are weighted by the heat that each mode carries, and that of the free path needn't be the product of the other two. These medians follow whichever modes still carry the heat, so more scattering can raise them.", "Branches are counted from the lowest at each wavevector.", "The phonons' mesh has 125 wavevectors, and a listed mode's share of the heat is that of all its equivalent wavevectors together. The modes nearest Γ also stand for the longer waves that the mesh misses, so their shares, and those of the lowest frequencies, depend on the mesh.", "Tunnelling between branches is in the conductivity, and is left out of the shares of the heat and of the medians.", "Wavevectors q are in the reciprocal axes of the conventional cell.", "The values leave out spin–orbit coupling.", "The remaining notes are on the crystal's structure and ground state.", "The gap in r²SCAN+rVV10 is typically 20 to 30% too narrow, by our tests."], "caution": "Some of these results are doubtful; see the notes after them.", "values": {"conductivity_W_per_m_K": 0.41, "isotopically_pure_conductivity_W_per_m_K": 0.42, "conductivity_in_100_nm_grains_W_per_m_K": 0.37, "frequency_below_which_heat_is_carried_in_100_nm_grains_cm-1": {"50%": 25, "90%": 65}, "percent_of_heat_by_the_lowest_three_branches_in_100_nm_grains": 78, "lattice_thermal_diffusivity_mm2_per_s": 0.34, "isochoric_heat_capacity_MJ_per_m3_K": 1.23, "heat_carriers": {"median_free_path_nm": 13, "median_speed_km_per_s": 1.5, "median_lifetime_ps": 7.5, "percent_of_heat_capacity_that_carries_half_the_heat": 0.55}, "frequency_below_which_heat_is_carried_cm-1": {"50%": 23, "90%": 56}, "percent_of_heat_by_frequency_cm-1": {"0 to 20": 31, "20 to 40": 55, "40 to 60": 4, "60 to 80": 2, "80 to 100": 1, "100 to 120": 1, "120 to 140": 3, "over 140": 3}, "percent_of_heat_by_branch": {"1": 33, "2": 23, "3": 25, "4": 3, "5": 2, "6": 0, "7 to 84": 13}, "modes_that_carry_the_most_heat": [{"branch": 3, "at": "q = (1/5, 1/5, 0)", "equivalent_wavevectors": 12, "frequency_cm-1": 27, "speed_km_per_s": 2.4, "lifetime_ps": 7.7, "percent_of_heat": 10.4}, {"branch": 1, "at": "q = (1/5, 0, 0)", "equivalent_wavevectors": 6, "frequency_cm-1": 11, "speed_km_per_s": 1.5, "lifetime_ps": 29, "percent_of_heat": 9.4}, {"branch": 3, "at": "q = (1/5, 0, 0)", "equivalent_wavevectors": 6, "frequency_cm-1": 20, "speed_km_per_s": 2.7, "lifetime_ps": 8.3, "percent_of_heat": 8.6}, {"branch": 1, "at": "q = (1/5, 1/5, 0)", "equivalent_wavevectors": 12, "frequency_cm-1": 15, "speed_km_per_s": 1.5, "lifetime_ps": 15, "percent_of_heat": 7.7}, {"branch": 2, "at": "q = (1/5, 0, 0)", "equivalent_wavevectors": 6, "frequency_cm-1": 11, "speed_km_per_s": 1.6, "lifetime_ps": 22, "percent_of_heat": 7.6}, {"branch": 2, "at": "q = (1/5, 1/5, 0)", "equivalent_wavevectors": 12, "frequency_cm-1": 17, "speed_km_per_s": 1.6, "lifetime_ps": 6.7, "percent_of_heat": 4.3}, {"branch": 3, "at": "q = (1/5, 1/5, 1/5)", "equivalent_wavevectors": 8, "frequency_cm-1": 31, "speed_km_per_s": 2.0, "lifetime_ps": 6.8, "percent_of_heat": 3.8}, {"branch": 1, "at": "q = (2/5, 1/5, 1/5)", "equivalent_wavevectors": 24, "frequency_cm-1": 26, "speed_km_per_s": 1.3, "lifetime_ps": 5.9, "percent_of_heat": 3.4}], "heat_capacity_weighted_anharmonic_linewidth_percent_of_frequency": 4.5, "cubic_forces_at_classical_thermal_displacements_percent_of_harmonic": 27, "four_phonon_percent_of_heat_carrying_phonons_scattering": 10, "tunnelling_percent_of_conductivity": 31}, "structure": {"cell": {"a": 9.711}, "sites": [["K", "4a", 0.0751, 0.0751, 0.0751], ["K", "4a", 0.3138, 0.3138, 0.3138], ["K", "4a", 0.8203, 0.8203, 0.8203], ["Sb", "4a", 0.5313, 0.5313, 0.5313], ["Se", "12b", 0.0023, 0.2215, 0.3936]], "relaxed_in": "r²SCAN+rVV10", "starting_structure": "a measured one from the Crystallography Open Database"}, "ground_state": {"method": "r²SCAN+rVV10", "program": "dft", "energy_above_hull_meV_per_atom": 0, "magnetic_order": "none"}, "notes_on_the_results": {"notes": ["The conductivity would be 8% higher without four-phonon scattering, and unchanged in the relaxation-time approximation.", "Our own correction for the longest sound waves, which phono3py's mesh samples poorly, gives 15% of the conductivity.", "The grains' walls are taken to scatter every phonon. The conductivity in grains includes 0.13 W/(m K) of tunnelling, which was calculated again with the walls' scattering added to the modes' widths.", "Tunnelling isn't calculated again for the mean values without four-phonon scattering and with one isotope of each element, but is held at 0.13 W/(m K).", "By the fitted force constants, the lowest optical mode at Γ is 37 cm⁻¹, with 46% of its kinetic energy on Se, 44% on Sb and 11% on K; and the lowest mode of the waves that double the cell, at X, is 25 cm⁻¹, moving the atoms mostly across the wavevector, with 50% of its kinetic energy on Se, 30% on Sb and 20% on K. Under 40 cm⁻¹ the fit can be off by tens of cm⁻¹, and can hide a weak instability. A mode can be low because its atoms are heavy, so these shares needn't show which atom is held most loosely.", "At 300 K its phonons are strongly damped. Heat then also shifts their frequencies, which is left out, and can change the value by a third or more.", "A separate calculation of its harmonic spectrum, by frozen waves, found no imaginary mode at its own wavevectors."]}, "run_times": {"this_property": ["Drawing of randomly displaced supercells: 2 s on 4 vCPUs (AMD EPYC).", "r²SCAN+rVV10 single point, 11 runs: from 3 s (84 atoms, 4 k-points) to 4 s (84 atoms, 12 k-points) on one H100 GPU, summing to 41 s.", "r²SCAN+rVV10 single point, 23 runs: from 24 s (112 atoms, 2 k-points) to 1.8 min (140 atoms, 2×2×2 k-mesh) on 16 vCPUs, summing to 21 min.", "r²SCAN+rVV10 single point, 20 runs: from 50 s (84 atoms, 4 k-points) to 5.7 min (112 atoms, 4 k-points) on 4 vCPUs, summing to 44 min.", "r²SCAN DFPT permittivity and Born charges with their ground state (28 atoms, 3×3×3 k-mesh, further k-points of its own for the field's response): 2.6 min on 4 vCPUs (Intel Xeon Platinum 8259CL).", "phono3py and FourPhonon, phonon Boltzmann transport with three-phonon scattering and randomly sampled four-phonon processes, after a fit of force constants to given forces (28 atoms, 125 three-phonon q-points): 2.2 min on 16 vCPUs (AMD EPYC).", "Together these used 9.3 vCPU-hours and 41 s of an H100."]}}